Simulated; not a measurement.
{"formula": "LaIrSiN", "space_group": "P4/nmm", "property": "electric field gradients and quadrupole couplings", "method": {"name": "r²SCAN", "program": "dft", "known_error": "These runs use's own PAW data, which differ from the ground state's."}, "notes": ["The gradients are for atoms at rest. Vzz is the tensor's principal value of largest size. A coupling is the size of eQVzz/h, for the isotope's tabulated quadrupole moment Q (Stone, IAEA, INDC(NDS)-0833, 2021).", "Spin–orbit coupling is left out, which can move the gradients at and beside Ir. In our tests it moved some heavy elements' by next to nothing, and Bi's in Bi₂Se₃ by over half."], "caution": "Some of these results are doubtful; see the notes after them.", "values": {"sites": {"La": {"Vzz_1e21_V_per_m2": -16.4, "asymmetry": 0.0, "isotope": "139La", "quadrupole_coupling_size_MHz": 81.9, "highest_NQR_line_MHz": 17.5}, "Ir": {"Vzz_1e21_V_per_m2": 12.1, "asymmetry": 0.0, "Vzz_axis": "along c", "isotope": "191Ir", "quadrupole_coupling_size_MHz": 238, "highest_NQR_line_MHz": 119}, "Si": {"Vzz_1e21_V_per_m2": -1.85, "asymmetry": 0.0}, "N": {"Vzz_1e21_V_per_m2": -1.4, "asymmetry": 0.0, "isotope": "14N", "quadrupole_coupling_size_MHz": 0.694, "highest_NQR_line_MHz": 0.521}}}, "structure": {"origin_choice": 2, "cell": {"a": 4.019, "c": 8.21}, "sites": [["La", "2c", 0.25, 0.25, 0.3385], ["Ir", "2a", 0.75, 0.25, 0], ["Si", "2c", 0.25, 0.25, 0.8469], ["N", "2c", 0.25, 0.25, 0.634]], "relaxed_in": "r²SCAN", "starting_structure": "a calculated one from the Alexandria database"}, "ground_state": {"method": "r²SCAN", "program": "dft", "energy_above_hull_meV_per_atom": 0, "magnetic_order": "none"}, "notes_on_the_results": {"notes": ["By Löwdin's projections in the DFT code, Ir's d orbitals hold 8.10 electrons, and dxy + dx²−y² − (dxz + dyz)/2 − dz² is −0.15, with z along the axis of Vzz. These counts move charge from anions to cations, so they compare only between sites with like neighbours, and to about 0.03 electron. A positive imbalance makes Vzz more positive, but uneven p orbitals, which aren't counted, often outweigh it.", "The gradient at Ir is less sure than the known error says.", "At La, Si and N, a coarser mesh of k-points may change the gradient by up to a quarter, or by 0.04 × 10²¹ V/m² where it is small."]}, "run_times": {"this_property": ["r²SCAN single point with electric field gradients (8 atoms, 2,800 k-points): 62 s on 4 vCPUs (Intel Xeon).", "r²SCAN single point with electric field gradients on a coarser k-mesh as a check (8 atoms, 1,440 k-points): 55 s on 4 vCPUs (Intel Xeon).", "r²SCAN single point (8 atoms, 648 k-points): 18 s on 4 vCPUs (AMD EPYC).", "Together these used 9.0 vCPU-minutes."]}}